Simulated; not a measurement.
{"formula": "Cu2ZnGeSe4", "space_group": "I-4", "property": "the gap's shift by zero-point motion and by warming, and its slope", "method": {"name": "the gap with temperature, starting from the crystal as relaxed in r²SCAN", "program": "VASP 6.6.1; our DFT code; the learned potential PET-OMAD; the learned potential PET-MAD", "settings": {"functional": "r2SCAN"}, "run_in": "r²SCAN", "by_quantity": ["band gap: r²SCAN's gap plus its shift to 300 K, by r²SCAN's harmonic phonons, and in part a learned potential's expansion of a structure that it relaxed and DFT didn't", "slope of the gap with temperature, zero-point shift of the gap: r²SCAN's harmonic phonons, and in part a learned potential's expansion of a structure that it relaxed and DFT didn't"], "in_general": "Second-order perturbation theory (Allen, Heine and Cardona, non-adiabatic) shifts the ground state's band edges by PBEsol's or r²SCAN's harmonic phonons, corrected for long polar waves. Thermal expansion comes from a learned potential, which relaxes the crystal itself, and its effect from the ground state's method. Anharmonicity, spin–orbit coupling and excitons are omitted. PBE's zero-point shifts mostly lie within 25% of measured ones (Miglio and others, 2020), and slopes are usually too gentle. A run that names no functional takes r²SCAN where the tool allows that for the crystal, and otherwise PBEsol. In our tests on 15 crystals, r²SCAN's zero-point shifts were 40% over measured ones at the median. PBEsol's shifts are ABINIT's or Quantum ESPRESSO 7.5's, with our own pseudopotentials. r²SCAN's are VASP's, from displaced supercells. Our scripts join the sums and work out α, the expansion, supercells' force constants and, outside ABINIT, the longest waves."}, "structure": {"cell": {"a": 5.599, "c": 11.109}, "sites": [["Cu", "2a", 0, 0, 0], ["Cu", "2c", 0, 0.5, 0.25], ["Zn", "2b", 0, 0, 0.5], ["Ge", "2d", 0, 0.5, 0.75], ["Se", "8g", 0.2462, 0.2452, 0.1256]], "relaxed_in": "r²SCAN", "starting_structure": "a calculated one from the Open Quantum Materials Database"}, "values": {"zero-point_shift_of_the_gap_with_r²SCAN's_phonons_in_meV": -36, "shift_of_the_gap_at_300_K_from_the_static_crystal's_with_r²SCAN's_phonons_in_meV": -58, "change_of_the_gap_with_temperature_near_300_K_with_r²SCAN's_phonons_in_meV/K": -0.14, "change_of_the_gap_with_temperature_near_300_K_at_a_fixed_lattice_with_r²SCAN's_phonons_in_meV/K": -0.05, "zero-point_shift_of_the_gap_at_a_fixed_lattice_with_r²SCAN's_phonons_in_meV": -19, "shift_of_the_gap_at_300_K_at_a_fixed_lattice_with_r²SCAN's_phonons_in_meV": -25, "band_gap_at_300_K_with_r²SCAN's_phonons_in_eV": 0.25, "Fröhlich_coupling_α_of_the_more_strongly_coupled_carrier_with_r²SCAN's_phonons": 0.2}, "notes_on_the_results": {"notes": ["The gap with temperature, by the non-adiabatic theory of Allen, Heine and Cardona in VASP, with r²SCAN's electrons and harmonic phonons in the ground state's own cell. Between the ground state's band edges this calculation has a gap of 0.31 eV.", "At a fixed lattice, zero-point motion moves the valence edge (at Γ) by +4 meV and the conduction edge (at Γ) by −15, and so the gap by −19. At 300 K these are −15, −40 and −25 meV.", "For comparison, the long-range field of polar phonons alone would bind a hole by 5 meV (α = 0.19, with ⟨√m⟩² = 0.38 electron masses), and an electron by 2 meV (α = 0.075, with ⟨√m⟩² = 0.062 electron masses). That is Fröhlich's αħω, with ε∞ = 11.8, ε₀ = 14.1 and a mean polar phonon of 28 meV. The Born charges and ε∞ are by perturbation theory in our DFT code, with r²SCAN.", "The phonons' mean energy is 19 meV. The atoms' root mean square displacements along one axis at 0 and 300 K are, in pm: Cu 5.3 and 13.0; Zn 4.9 and 11.4; Ge 4.1 and 9.1; Se 4.2 and 9.7.", "The thermal expansion is by the quasi-harmonic approximation to first order, in the learned potential PET-OMAD, on a structure that the potential relaxed and DFT didn't. Put on the ground state's own cell, it changes the volume by +0.48% at 0 K and +0.97% at 300 K, by which temperature it has changed a by +0.23% and c by +0.51%. In r²SCAN that moves the gap by −17 and −33 meV, with a slope of −0.090 meV/K near 300 K. A second learned potential, PET-MAD, gives its own expansion, likewise of a structure that it relaxed, by which the gap in r²SCAN moves by −17 and −37 meV, with a slope of −0.104 meV/K. Such potentials' expansions are typically 10 to 20% off measurement, and they often err on which axis expands more.", "In all, the gap lies −36 meV from the static crystal's at 0 K, and −58 meV at 300 K. Near 300 K it changes by −0.140 meV/K: −0.050 by vibrations and −0.090 by expansion. With r²SCAN's static gap of 0.31 eV, that leaves 0.25 eV at 300 K.", "The phonons were calculated in one supercell, of 64 atoms and with one wave vector for its electrons, and interpolated to a mesh of 16×16×16, with a correction for longer polar waves. Halving that mesh moves the shifts at 0 and 300 K by 4 and 2 meV, and the slope by 0.01 meV/K. The gap is narrower than any on which the supercell's one wave vector has been tested, so that may screen the vibrations wrongly."], "on_the_method": {"caveats": ["A second learned potential, PET-MAD, gives its own expansion, likewise of a structure that it relaxed, by which the gap in r²SCAN moves by −17 and −37 meV, with a slope of −0.104 meV/K. Such potentials' expansions are typically 10 to 20% off measurement, and they often err on which axis expands more."]}}, "run_times": {"this_calculation": ["Our DFT code, r²SCAN single point, 8 runs (8 atoms, 245 k-points): 12 to 31 s each on 4 vCPUs, summing to 2.9 min.", "Our DFT code, r²SCAN DFPT permittivity and Born charges with their ground state (8 atoms, 245 k-points, further k-points of its own for the field's response): 51 s on 16 vCPUs (AMD EPYC).", "The learned potential PET-OMAD, relaxation, and quasi-harmonic phonons in supercells (8-atom unit cell): 84 s on 4 vCPUs (Intel Xeon).", "Our DFT code, r²SCAN single point with band energies, 7 runs (8 atoms, 128 k-points): from 11 s to 24 s (both of those: bands at 44 k-points) on 4 vCPUs, summing to 2.2 min.", "The learned potential PET-MAD, relaxation, and quasi-harmonic phonons in supercells (8-atom unit cell): 2.0 min on 4 vCPUs (Intel Xeon)."]}}